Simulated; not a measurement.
{"formula": "Ag2MnAsSe4", "space_group": "I-4", "property": "electric field gradients and quadrupole couplings", "method": {"name": "r²SCAN+rVV10", "program": "dft", "known_error": "In our tests on 74 crystals, none a known magnet or with a U, 83 quadrupole couplings lay typically 10% from the measured ones, but small ones can be far off, and in four salts with nearly degenerate d orbitals Fe's Mössbauer splittings were mostly 1.6 to 3 times too large."}, "notes": ["The gradients are for atoms at rest. Vzz is the tensor's principal value of largest size. A coupling is the size of eQVzz/h, for the isotope's tabulated quadrupole moment Q (Stone, IAEA, INDC(NDS)-0833, 2021). A site's number counts its element's sites in the structure's order.", "The gradients are those of the magnetic state, whose order, uneven filling of the orbitals or slight distortion can give a site a gradient or an asymmetry that the structure's symmetry forbids. Where it makes a site's atoms differ, the largest is given. An NQR line leaves out the hyperfine field of that order, which would split it.", "The remaining notes are on the crystal's structure and ground state.", "r²SCAN+rVV10 can give a metal moments that are too large, or that the real one lacks, and can choose the wrong order."], "caution": "Some of these results are doubtful; see the notes after them.", "structure": {"cell": {"a": 6.029, "c": 11.267}, "sites": [["Ag", "2a", 0, 0, 0], ["Ag", "2c", 0, 0.5, 0.25], ["Mn", "2b", 0, 0, 0.5], ["As", "2d", 0, 0.5, 0.75], ["Se", "8g", 0.2288, 0.2511, 0.6235]], "relaxed_in": "r²SCAN+rVV10", "starting_structure": "a calculated one from the Alexandria database"}, "values": {"sites": {"Ag1": {"Vzz_1e21_V_per_m2": 1.23, "asymmetry": 0.0}, "Ag2": {"Vzz_1e21_V_per_m2": 5.34, "asymmetry": 0.0}, "Mn": {"Vzz_1e21_V_per_m2": 0.06, "asymmetry": 0.0, "isotope": "55Mn", "quadrupole_coupling_size_MHz": 0.489, "highest_NQR_line_MHz": 0.147}, "As": {"Vzz_1e21_V_per_m2": -0.29, "asymmetry": 0.0, "Vzz_axis": "along c", "isotope": "75As", "quadrupole_coupling_size_MHz": 2.21, "highest_NQR_line_MHz": 1.1}, "Se": {"Vzz_1e21_V_per_m2": 31.6, "asymmetry": 0.04}}}, "ground_state": {"method": "r²SCAN+rVV10", "program": "dft", "energy_above_hull_meV_per_atom": 103, "magnetic_order": "ferromagnetic"}, "notes_on_the_results": {"notes": ["By Löwdin's projections, As's p orbital along the axis of Vzz holds 0.91 electrons, and the two across it 0.91 each on average. These counts move charge from anions to cations, so they compare only between sites with like neighbours, and to about 0.03 electron. In our tests an imbalance of under 0.2 electron followed the gradient poorly.", "At Ag1, Ag2, Mn and Se, a coarser mesh of k-points may change the gradient by up to a quarter, or by 0.04 × 10²¹ V/m² where it is small.", "The remaining notes are on the crystal's structure and ground state.", "The Mn ions lie on a symmetry axis and, by a rough count from the net moment, may have their d level partly filled, and no run started from a Jahn–Teller distortion that alternates from ion to ion. So r²SCAN+rVV10 could have missed a gap that needs such a distortion, or an order of the orbitals or charges.", "The ground state's bands, in r²SCAN+rVV10, touch or overlap only slightly, and that functional can close a real gap."]}, "run_times": {"this_property": ["r²SCAN+rVV10 single point with electric field gradients, 2 runs (8 atoms, spin-polarised): 99 s (972 k-points) and 2.8 min (2,000 k-points) on 16 vCPUs (AMD EPYC).", "r²SCAN+rVV10 single point (8 atoms, 8×8×8 k-mesh, spin-polarised): 61 s on 16 vCPUs (AMD EPYC).", "Together these used 88 vCPU-minutes."]}}